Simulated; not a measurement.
{"formula": "Zr3Sn2S8", "space_group": "C2/m", "property": "Seebeck coefficient against doping and temperature", "of": {"carriers": "holes"}, "method": {"name": "Boltzmann equation at a constant relaxation time, on HSE06's bands with spin–orbit coupling, as our own script fitted them to its levels and r²SCAN's", "program": "The DFT code and BoltzTraP2 26.3.1", "known_error": "In our tests on 16 doped crystals with gaps under 1 eV in r²SCAN, it missed 66 measured coefficients by 20 μV/K in the median, and nine in ten by under 70."}, "notes": ["BoltzTraP2 interpolated the bands from 364 k-points that symmetry leaves distinct, and misses further points near the edges by about 4 meV.", "Each mass is that of one parabolic band with as many holes and the same conductivity or Seebeck coefficient. Those are of the holes alone, and count the undoped crystal's own among them.", "The values without an axis are for grains of all orientations side by side. In so low a symmetry the axes are the conductivity's principal ones, which are found anew at each doping and temperature.", "While one sign of carrier conducts, the coefficient depends on how the relaxation time changes with energy, and not on its length. The second set of values has scattering in proportion to the density of states, which in doped crystals missed measurements by more, nearly always falling short, and sometimes had the wrong sign.", "Doping only moves the Fermi level in the static crystal's bands, which is crude at 10²¹ per cm³. Phonon drag and polarons are left out, and whether the crystal can be so doped or so heated isn't calculated."], "caution": "Some of these results are doubtful; see the notes after them.", "structure": {"cell": {"a": 13.908, "b": 7.414, "c": 6.462, "beta": 107.97}, "sites": [["Zr", "2a", 0, 0, 0], ["Zr", "4h", 0, 0.2597, 0.5], ["Sn", "4i", 0.272, 0, 0.8459], ["S", "4i", 0.1067, 0, 0.4004], ["S", "4i", 0.3849, 0, 0.5569], ["S", "8j", 0.1118, 0.2363, 0.8998]], "relaxed_in": "r²SCAN+rVV10", "starting_structure": "a calculated one from the Alexandria database"}, "values": {"net_doping_per_cm3": [1e+18, 1e+19, 1e+20, 1e+21], "seebeck_coefficient_microvolt_per_K": {"300 K": [494, 299, 125, 46], "600 K": [591, 394, 206, 76], "900 K": [603, 454, 262, 102]}, "seebeck_coefficient_with_scattering_by_density_of_states_microvolt_per_K": {"300 K": [433, 241, 86, -1], "600 K": [528, 331, 146, 14], "900 K": [526, 383, 192, 37]}, "seebeck_coefficient_by_axis_microvolt_per_K": {"best conducting": {"300 K": [498, 302, 125, 48], "600 K": [585, 388, 198, 75], "900 K": [625, 442, 249, 100]}, "second": {"300 K": [492, 298, 126, 46], "600 K": [602, 405, 221, 79], "900 K": [617, 472, 280, 104]}, "third": {"300 K": [477, 282, 119, 36], "600 K": [585, 388, 205, 70], "900 K": [438, 450, 262, 107]}}, "conductivity_over_relaxation_time_1e18_per_ohm_m_s": {"300 K": [0.052, 0.52, 4.8, 35], "600 K": [0.045, 0.45, 4.3, 32], "900 K": [0.042, 0.39, 3.8, 29]}, "conductivity_over_relaxation_time_by_axis_1e18_per_ohm_m_s": {"best conducting": {"300 K": [0.087, 0.87, 8.3, 53], "600 K": [0.076, 0.76, 7.2, 48], "900 K": [0.066, 0.63, 6.0, 43]}, "second": {"300 K": [0.053, 0.52, 4.8, 43], "600 K": [0.047, 0.47, 4.6, 40], "900 K": [0.047, 0.44, 4.3, 37]}, "third": {"300 K": [0.016, 0.16, 1.3, 9.7], "600 K": [0.013, 0.13, 1.2, 8.7], "900 K": [0.013, 0.11, 1.0, 7.9]}}, "undoped_seebeck_coefficient_microvolt_per_K": {"600 K": 83, "900 K": 104}, "undoped_seebeck_coefficient_with_scattering_by_density_of_states_microvolt_per_K": {"600 K": -117, "900 K": 24}, "undoped_seebeck_coefficient_by_axis_microvolt_per_K": {"best conducting": {"600 K": 37, "900 K": 150}, "second": {"600 K": 748, "900 K": 487}, "third": {"600 K": -662, "900 K": -474}}, "undoped_conductivity_over_relaxation_time_1e18_per_ohm_m_s": {"600 K": 0.00027, "900 K": 0.014}, "undoped_conductivity_over_relaxation_time_by_axis_1e18_per_ohm_m_s": {"best conducting": {"600 K": 0.00034, "900 K": 0.017}, "second": {"600 K": 0.00026, "900 K": 0.014}, "third": {"600 K": 0.00021, "900 K": 0.011}}, "undoped_carriers_of_each_sign_per_cm3": {"600 K": 3200000000000000.0, "900 K": 2.1e+17}, "fermi_level_below_the_valence_band_top_eV": {"300 K": [-0.08, -0.02, 0.07, 0.28], "600 K": [-0.23, -0.11, 0.03, 0.26], "900 K": [-0.39, -0.22, -0.03, 0.23]}, "conductivity_mass_in_electron_masses": {"300 K": [0.54, 0.55, 0.59, 0.8], "600 K": [0.62, 0.62, 0.65, 0.87], "900 K": [0.72, 0.72, 0.75, 0.97]}, "seebeck_mass_in_electron_masses": {"300 K": [1.0, 1.0, 1.0, 1.6], "600 K": [1.1, 1.1, 1.1, 1.3], "900 K": [1.1, 1.1, 1.2, 1.2]}, "highest_power_factor_over_relaxation_time_1e10_W_per_m_K2_s": {"300 K": 7.9, "600 K": 22, "900 K": 35}, "doping_at_that_power_factor_per_cm3": {"300 K": 9e+20, "600 K": 5e+20, "900 K": 5e+20}, "seebeck_coefficient_at_that_power_factor_microvolt_per_K": {"300 K": 50, "600 K": 108, "900 K": 150}, "with_a_coefficient_of_at_least_100_microvolt_per_K": {"highest_power_factor_over_relaxation_time_1e10_W_per_m_K2_s": {"300 K": 7.6}, "doping_at_that_power_factor_per_cm3": {"300 K": 8e+19}, "seebeck_coefficient_at_that_power_factor_microvolt_per_K": {"300 K": 142}}, "gap_of_these_bands_eV": 1.03}, "ground_state": {"method": "r²SCAN+rVV10", "program": "dft", "energy_above_hull_meV_per_atom": 64, "magnetic_order": "none"}, "notes_on_the_results": {"notes": ["The bands are r²SCAN's, corrected by a fit to HSE06's own levels at 37 k-points. Near the edges the fit misses a point that is left out of it by about 4 meV, on average.", "The bands have a gap of 1.03 eV, against a gap of 0.66 eV in r²SCAN with spin–orbit coupling.", "Within 0.3 eV of their top, the valence bands have maxima at a point near k = (1, 0.27, 0) (2 valleys). Here k is in the reciprocal axes of the conventional cell. Valleys with a barrier of under 15 meV between them count as one.", "The undoped crystal's own electrons and holes change the coefficient by 10 μV/K or more up to 10¹⁸ per cm³ at 900 K, and the second set's often at heavier doping and lower temperature too. Those values hang on the gap, and on giving electrons and holes the same relaxation time.", "The undoped values hang on the gap, and the coefficient above all on the assumption that electrons and holes have the same relaxation time. At 600 K the two sets disagree even in its sign, so the bands alone don't settle it. At 600 K they hold only for a perfect crystal, since a real one's defects can outnumber so few carriers. At 300 K the gap is too wide for the sums to give them.", "The highest power factor is sought among the dopings of 10¹⁷ to 10²¹ per cm³ that give the coefficient the carriers' own sign, and leave the Fermi level within 0.5 eV of the gap. At 300 K its coefficient is under 100 μV/K in size, so the carriers' own conduction of heat would leave a poor thermoelectric.", "The remaining notes are on the crystal's structure and ground state.", "At its size, the gap in r²SCAN+rVV10 is typically 20 to 40% too narrow, by our tests, and can be under half the real one."]}, "run_times": {"this_property": ["r²SCAN single point, 2 runs (13 atoms): 7 s (32 k-points) and 13 s (135 k-points) on 4 vCPUs (AMD EPYC).", "r²SCAN single point with band energies, 2 runs (13 atoms, 75 k-points): 9 s (bands at 34 k-points) and 13 s (bands at 115 k-points) on 16 vCPUs (AMD EPYC).", "r²SCAN single point with band energies, 2 runs (13 atoms, 75 k-points, bands at 15 k-points): 12 to 14 s each on 4 vCPUs (AMD EPYC).", "r²SCAN+SOC single point with band energies, 7 runs (13 atoms, 72 k-points): from 12 s (bands at 10 k-points) to 73 s (bands at 111 k-points) on 16 vCPUs, summing to 3.5 min.", "Gaussian-process model of a hybrid's correction to the bands, 3 runs: 1 to 2 s each on 4 vCPUs (Intel Xeon), summing to 4 s.", "HSE06+SOC single point with band energies, 2 runs (13 atoms, 16 k-points, light settings): 85 s (bands at 18 k-points) and 2.1 min (bands at 12 k-points) on 16 vCPUs.", "BoltzTraP2, band interpolation and Boltzmann transport (13 atoms, 8 bands, 364 irreducible k-points): 4 s on 4 vCPUs (Intel Xeon).", "BoltzTraP2, band interpolation and search for valleys (13 atoms, 8 bands, 364 irreducible k-points): 3 s on 4 vCPUs (Intel Xeon).", "Together these used 2.0 vCPU-hours."]}}